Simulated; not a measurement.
{"formula": "Sb", "space_group": "R-3m", "property": "sound speeds, the Debye temperature, and rough estimates of the thermal conductivity", "method": {"name": "Christoffel's equation for sound, starting from the crystal as relaxed in rVV10", "program": "VASP 6.6.1", "run_in": "rVV10", "by_quantity": ["Debye temperature, longitudinal speed of sound, transverse speed of sound: rVV10, from the elastic constants"], "in_general": "The elastic constants, from strained cells in the ground state's own method, give the speeds and the Debye temperature. Cahill's model gives the conductivity of a glass, and Slack's formula a rough one for the crystal, with no scattering calculated and the anharmonicity guessed from Poisson's ratio. In our test on 51 measured crystals, with r²SCAN's elastic constants, Slack's was typically off by a factor of 2.6, either way. The ground state's own program gives the stresses. Our own scripts fit the elastic constants to them, and apply the published formulas."}, "values": {"longitudinal_sound_speed_of_a_polycrystal_in_km/s": 3.26, "shear_sound_speed_of_a_polycrystal_in_km/s": 1.92, "Debye_mean_of_the_sound_speeds_in_km/s": 2.03, "highest_sound_speed_in_any_direction_in_km/s": 4.06, "lowest_sound_speed_in_any_direction_in_km/s": 1.46, "acoustic_impedance_of_a_polycrystal_in_MRayl": 20.0, "Debye_temperature_from_the_elastic_constants_in_K": 188, "least_lattice_thermal_conductivity_at_300_K_by_Cahill's_model_in_W/(m_K)": 0.37, "lattice_thermal_conductivity_at_300_K_by_Slack's_formula_in_W/(m_K)": 8.6}, "structure": {"cell": {"a": 4.425, "c": 11.678}, "sites": [["Sb", "6c", 0, 0, 0.2317]], "relaxed_in": "rVV10", "starting_structure": "a measured one from the Crystallography Open Database"}, "notes_on_the_results": {"notes": ["Sound, from the elastic constants by VASP's rVV10: in a polycrystal 3.26 km/s lengthwise and 1.92 in shear, from a bulk modulus of 35.2 GPa, a shear modulus of 22.6 GPa and a density of 6.13 g/cm³. Its acoustic impedance is 20.0 MRayl.", "The three waves' speeds in km/s are 3.75, 2.71 and 1.46 along a; 2.49, 2.07 and 2.07 along c. Over all directions they range from 1.46 to 4.06.", "Debye temperature: 188 K, from a mean speed of 2.03 km/s, which is over the single crystal's directions and weights the slowest waves most.", "Cahill's model gives 0.37 W/(m K) at 300 K for the conductivity that its lattice would have as a glass, which is roughly the least that it could have.", "Slack's formula gives 8.6 W/(m K) at 300 K, for 2 atoms in the primitive cell and a Grüneisen parameter of 1.43, which is only guessed from Poisson's ratio, 0.24. No scattering of phonons was calculated."]}, "run_times": {"this_calculation": ["The learned potential PET-OMat, finite-difference Hessian to precondition DFT's relaxation, 4 runs (2 atoms): 8 s each on 4 vCPUs (Intel Xeon), summing to 32 s.", "VASP, rVV10 relaxation in a fixed cell for the elastic constants, 4 runs (2 atoms, 19×19×19 k-mesh): from 5.3 min to 11 min (both of those: 3 steps) on 16 vCPUs, summing to 31 min.", "Together these used 8.2 vCPU-hours."]}}